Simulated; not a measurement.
{"formula": "MgSnSb2", "space_group": "I-42d", "property": "point defect", "of": {"defect": "Sb on Sn's site"}, "method": {"name": "HSE06 supercell at one k-point, with the atoms held where r²SCAN+rVV10 left them after a search in PBEsol, and corrected for its size", "program": "VASP 6.6.1, with our DFT code for the band gap and the permittivities, and pydefect 0.10.1 for the correction", "known_error": "This sort of defect wasn't checked systematically, but donors' levels deeper than 0.1 eV were 0.3 eV from measured ones on average, and anion vacancies' 0.5 eV."}, "notes": ["Charges from +1 to −1 were calculated, in a supercell of 48 atoms whose images lie 12.2 Å apart. There, at one mean-value k-point, away from Γ, VASP relaxed eleven defect structures with PBEsol, and then, with r²SCAN+rVV10, the best at each charge that the defect held. A relaxation stops, often at its first step in the second functional, once it is predicted to gain under 4 meV more in the first or 8 meV in the second, and that gain is counted. One that runs out of steps may have up to 50 meV left. The size correction (after Kumagai and Oba) uses a static permittivity of 13.3 to 14.1 by axis.", "Only the nearest neighbours are listed, so longer bonds may be left out.", "The remaining notes are on the crystal's structure and ground state.", "Without spin–orbit coupling, a narrow gap in r²SCAN+rVV10 of a compound of Sb, Te, Hg or Tl can be too wide as well as too narrow.", "With spin–orbit coupling a gap in r²SCAN+rVV10 is usually too narrow, so it needn't be nearer the real one than the gap without."], "structure": {"cell": {"a": 6.538, "c": 12.842}, "sites": [["Mg", "4a", 0, 0, 0], ["Sn", "4b", 0, 0, 0.5], ["Sb", "8d", 0.249, 0.25, 0.125]], "relaxed_in": "r²SCAN+rVV10", "starting_structure": "a calculated one, made by putting other elements into a structure from the Materials Project or the Crystallography Open Database and relaxing it with the learned potential PET-OMat"}, "values": {"host_band_gap_eV": 1.02, "stable_charges": [1, 0], "transition_levels": [{"charges": "+1/0", "above_valence_band_eV": 0.84, "below_conduction_band_eV": 0.18}]}, "ground_state": {"method": "r²SCAN+rVV10", "program": "our DFT code", "energy_above_hull_meV_per_atom": 22, "magnetic_order": "none"}, "notes_on_the_results": {"notes": ["VASP then ran HSE06 on three of the defect's structures and on the perfect cell, with the atoms held. Those are the states that were stable in r²SCAN or might become so, and the hybrid hasn't tested any other charge. The valence-band top is the perfect cell's highest level, moved by r²SCAN's step from its k-point to the true top, and the gap of 1.0 eV is HSE06's by our DFT code. These values leave out spin–orbit coupling, which narrows the ground state's gap by 0.18 eV.", "As the Fermi level rises through the gap, the defect's charge goes from +1 to 0. (+1/0) lies 0.84 eV above the valence-band top and 0.18 eV below the conduction-band bottom. No negative state was found to be stable in the gap (though the crossing (0/−1) lies only 0.30 eV inside the conduction band).", "Counting from the valence-band top, the study from r²SCAN+rVV10's energies, in the same gap, has (+1/0) at 0.70 eV.", "At a charge of +1, it has 4 Sb at 2.84 Å, where Sn had 4 Sb at 2.82 Å. At a charge of 0, with one unpaired electron and 80% of the atoms' spin on five Sb, it has 4 Sb at 2.90 Å, where Sn had 4 Sb at 2.82 Å."]}, "run_times": {"this_property": ["Our DFT code, r²SCAN single point, 2 runs (8 atoms): 6 s (32 k-points) and 10 s (147 k-points) on 4 vCPUs.", "Our DFT code, r²SCAN single point with band energies, 3 runs (8 atoms, 75 k-points): from 5 s (bands at 4 k-points) to 23 s (bands at 61 k-points) on 4 vCPUs, summing to 37 s.", "Our DFT code, HSE06 single point with band energies (8 atoms, 75 k-points, bands at 2 k-points): 45 s on 16 vCPUs (AMD EPYC).", "Our DFT code, r²SCAN DFPT Γ-point phonons, permittivity and Born charges with their ground state (8 atoms, 75 k-points, further k-points of its own for the field's response): 1.9 min on 4 vCPUs (AMD EPYC 9R45).", "pydefect, finite-size charge corrections, 16 runs: 2 to 3 s each on 4 vCPUs, summing to 35 s.", "Its runs, timed or not, include those on the perfect crystal, and the semilocal search for the defect's structures."]}}